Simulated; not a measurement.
{"formula": "CaMn2O4", "space_group": "I4_1/a", "property": "band gap", "method": {"name": "HSE06, without phonons or spin–orbit coupling", "program": "dft", "known_error": "In our tests on 44 magnetic insulators of 3d metals, HSE06 missed the measured gap, mostly an edge of absorption, by 0.7 eV on average, and was usually too wide."}, "notes": ["The least direct gap is taken within one spin.", "HSE06's band edges were sought on its k-mesh, at points where the ground state's bands lie at or near their edges, and where its own levels pointed to a narrower gap. So a place that symmetry doesn't fix is usually taken from those bands, and is only rough.", "Excitations within a partly filled d shell can absorb light far below this gap.", "Coordinates of k are in the reciprocal axes of the conventional cell.", "The remaining notes are on the crystal's structure and ground state.", "r²SCAN+U can choose the wrong magnetic order, or give one to a crystal that really has none."], "values": {"band_gap_eV": 3.47, "gap_type": "indirect", "valence_top_at": "Γ", "conduction_bottom_at": "near k = (0, 0, 0.78)", "least_direct_gap_eV": 3.62, "least_direct_gap_at": "Γ", "sizes_of_the_largest_moments_within_atomic_spheres_μB": {"Mn": 3.31}}, "measured": ["Measured on CaMn2O4 (orthorhombic, Pbcm): ordered moment 3.6 μB (for Mn, 4.2 K)."], "structure": {"origin_choice": 2, "cell": {"a": 6.14, "c": 9.08}, "sites": [["Ca", "4a", 0, 0.25, 0.125], ["Mn", "8d", 0, 0, 0.5], ["O", "16f", 0.0665, 0.0078, 0.7079]], "relaxed_in": "r²SCAN+U (U = 1.7 eV on Mn)", "starting_structure": "a calculated one from the Alexandria database"}, "ground_state": {"method": "r²SCAN+U", "program": "dft", "energy_above_hull_meV_per_atom": 68, "band_gap_eV": 2.01, "magnetic_order": "ferromagnetic"}, "notes_on_the_results": {"notes": ["Both edges belong to the majority spin.", "The remaining notes are on the crystal's structure and ground state.", "The crystal lies 68 meV per atom above another structure of this formula, a measured one (COD 9012372) in space group Pbcm.", "The gap depends on the magnetic order: on the k-points of the final runs in r²SCAN+U, an order with opposed spins at +1.2 meV per Mn has a gap about 0.3 eV wider than the given order's."]}, "run_times": {"this_property": ["HSE06 single point with band energies (14 atoms, 4×4×4 k-mesh, bands at 2 k-points, spin-polarised): 76 s on 16 vCPUs (Intel Xeon)."]}}